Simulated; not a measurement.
{"formula": "RbIrHCl6", "space_group": "Pm", "property": "magnetic ground state among collinear orders", "method": {"name": "r²SCAN+rVV10", "program": "The DFT code, and the DFT code for spin–orbit coupling, in r²SCAN's locally collinear form", "known_error": "On insulators without a U in our tests, it told rightly whether a magnet has a net moment or is an antiferromagnet in 124 of 135, missed measured ordered moments by 0.4 μB on average, and gave an order to 9 of 22 that really have none. Its competing phases and elements may have used any of our builds. Put on one zero, their energies agreed within 0.13 meV per atom in nine of ten, but about one magnetic run in fifty ended in another state."}, "notes": ["The moments are spins alone, and a site's is that within a sphere whose radius is about 0.4 of its atom's shortest bond. That holds only a third to three quarters of a 4d or 5d ion's spin.", "A label such as Cl3 counts that element's sites, in the structure's order.", "The values with spin–orbit coupling rest on a further run, with no atom moved and the spins started along c. All the others leave it out.", "Without a U, the gap in r²SCAN+rVV10 of a compound with moments on an open d shell can be several times too narrow.", "The magnetic orders were compared without spin–orbit coupling, which is strong on Ir, and can change which is lowest."], "caution": "Some of these results are doubtful; see the notes after them.", "values": {"magnetic_order": "antiferromagnetic", "kind_of_order_is_decided_in_this_method": true, "net_moment_μB_per_formula_unit": 0.0, "site_moments_μB": {"Ir": [0.49, -0.49], "Cl3": [0.05, -0.05], "Cl4": [0.05, -0.05]}, "with_spin_orbit": {"sizes_of_spin_moments_μB": {"Ir": 0.28}}, "without_it_on_the_same_k_points": {"sizes_of_spin_moments_μB": {"Ir": 0.5}}, "list_of_orders": [{"order": "the ground state's order (spins opposed in all of the Ir–Ir pairs at 6.04 Å, none at 6.08 Å and all at 6.76 Å)", "energy_meV_per_magnetic_atom": -24}, {"order": "spins opposed in none of the Ir–Ir pairs at 6.04 Å, all at 6.08 Å and all at 6.76 Å", "energy_meV_per_magnetic_atom": -24}, {"order": "spins opposed in none of the Ir–Ir pairs at 6.04 Å, none at 6.08 Å and all at 6.76 Å", "energy_meV_per_magnetic_atom": -15.4}, {"order": "spins opposed in all of the Ir–Ir pairs at 6.04 Å, all at 6.08 Å and all at 6.76 Å", "energy_meV_per_magnetic_atom": -15.1}, {"order": "parallel spins", "energy_meV_per_magnetic_atom": 0}]}, "structure": {"cell": {"a": 6.043, "b": 6.723, "c": 6.089, "beta": 112.25}, "sites": [["Rb", "1a", 0, 0, 0], ["Ir", "1b", 0.2522, 0.5, 0.7487], ["H", "1b", 0.7212, 0.5, 0.7165], ["Cl", "1b", 0.0051, 0.5, 0.9652], ["Cl", "1b", 0.4994, 0.5, 0.5271], ["Cl", "2c", 0.0145, 0.2551, 0.5058], ["Cl", "2c", 0.4875, 0.2557, 0.9952]], "relaxed_in": "r²SCAN+rVV10", "starting_structure": "a calculated one from the Alexandria database"}, "ground_state": {"method": "r²SCAN+rVV10", "program": "The DFT code, and the DFT code for spin–orbit coupling, in r²SCAN's locally collinear form", "energy_above_hull_meV_per_atom": 47}, "notes_on_the_results": {"notes": ["By their coarse meshes of k-points, the list's energies can be several meV off.", "The crystal's relaxation began in space group P1 with 9 atoms in the primitive cell, and ended within 0.03 Å of the higher symmetry of space group Pm.", "Spins are opposed in all of the Ir–Ir pairs at 6.04 Å and in none at 6.09 Å. The spins form alternating (110) layers, 4.3 Å apart. With its spins parallel, the net moment is 1.00 μB per formula unit, which counts the spin outside the spheres too.", "This is the lowest state found from 13 collinear starts. The list's distances and energies, per Ir, are from rougher runs with fewer k-points, on the structure relaxed from parallel spins. With the two compared states relaxed and with the full k-points, this state lies 25 meV per Ir below parallel spins. The list leaves out further states, from −9.1 up. In the list, the state at 0 is a metal.", "The two runs' gaps are 0.47 eV with the coupling and 0.37 eV without it. The gap with the coupling is given as it stands, so its difference from the ground state's own gap includes the change of PAW data. The spins' common axis was held where it started, and another may be lower in energy.", "With spin–orbit coupling, Ir's spin density can point many ways within each atom, and r²SCAN has no unique form for that. The run with it takes the locally collinear form, which follows the spin's direction at each point. The gap and Ir's spin can depend strongly on that choice, and on the code. The projected form, which is the DFT code's default and takes only the spin along one axis, tends to give narrower gaps, and the multicollinear form wider ones. None is known to be the most accurate.", "The integral of the spin density's size, whatever its direction, is 1.02 μB per formula unit with the coupling and 1.02 without it."]}}